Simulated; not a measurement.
{"property": "adsorption energy", "adsorbate": "SiH3(NiPr2)", "adsorbate_name": "(diisopropylamino)silane", "adsorbate_formula": "C6H17NSi", "surface": "bare TiN(100)", "series": ["Adsorption of the monoaminosilanes on bare TiN(100), changing the amino group", "Adsorption of SiH3(NiPr2) on the metals, nitrides and oxides that meet in selective deposition, changing the surface"], "definition": "The energy of the slab with one adsorbate, less those of the relaxed clean slab and the free adsorbate, so that a negative one means binding. It has no zero-point, thermal or spin–orbit term.", "method": "Plane-wave PAW DFT, with a dipole correction and Gaussian smearing of 0.2 eV, extrapolated to none. r²SCAN+rVV10 relaxed the slabs at a cutoff of 570 eV with a shifted 2×2 mesh, and their energies are single points with a Γ-centred 3×3 mesh. rev-vdW-DF2 and vdW-DF2 each relaxed the lowest structure and its references again, with no search of its own (so a looser form may be lower in it) and with the slab scaled to its own lattice, at 510 eV (570 for vdW-DF2). The free adsorbate is in a box, at Γ with 0.01 eV of smearing, relaxed from a conformer that the learned potential OrbMol chose. The DFT code's cutoffs are the middle of a smooth edge, and its single points have its search for lower electronic states. The slab's runs have no spin.", "slab": "The slab was cut from the bulk crystal, with 4 atomic layers. The lowest 2 are held at the bulk's places. Its cell has 52 Ti and 52 N, and one adsorbate on one side, which is 0.86 per nm².", "search": "The learned potential PET-MAD with D3 and another learned potential proposed poses from 240 starts and 48 further moves. DFT took a few steps in 10 trials, and went on to relax 2. The search was for the whole molecule, and didn't look for its reactions, whose products may lie much lower. Starts were put in contact, so a barrier may lie between the gas and a structure here.", "known_errors": "Against 5 measured energies of small molecules on RuO₂, IrO₂ and TiN, r²SCAN+rVV10 failed our check. It missed them by 0.47 eV on average (41% of their mean), mostly binding too strongly. The other methods' errors in the energies were 31% in rev-vdW-DF2, 17% in vdW-DF2 and 36% in RPBE. None of those adsorbates had Si. Against the RPA on its own structures, on Cu, Ru, Mo and TiN, r²SCAN+rVV10 bound molecules more strongly by 0.42 eV on average (44%, in 38 cases), and atoms and radicals by 0.45 eV (12%, in 17). rev-vdW-DF2 did so by 21% and 13%. In 70 random cases, two searches that were at least as thorough as this one differed by over 0.05 eV in five (by up to 1.2 eV, or about 50%), and in a sixth only one of them found a minimum with the molecule whole. So a lower structure is missed in a few per cent or more. In 25 cases, 1.3 to 2 times the area moved the energy by 0.02 eV on average (1%), and 0.19 at most. On ten metallic faces two more held layers moved CO's and O's energies by 0.06 eV on average (2%), and by 0.13 at most. ", "adsorption_energy_eV": {"r²SCAN+rVV10": -1.69, "rev-vdW-DF2": -1.35, "vdW-DF2": -0.69}, "agreement": "The 3 functionals agree on the sign. They span 1.00 eV, or 59% of r²SCAN+rVV10's value.", "log10_of_the_desorption_rate_per_s": {"about": "Only an estimate, which takes the binding energy for the barrier. Its prefactor of 1e16 per second is assumed, and could be off by two or three powers of ten. Each 0.1 eV of error in the energy is about another, and r²SCAN+rVV10 mostly binds too strongly, so the true rate is probably higher, and may lie outside the range. A reaction may come first.", "150 °C": {"r²SCAN+rVV10": -4, "range_over_the_functionals": [-4, 8]}, "300 °C": {"r²SCAN+rVV10": 1, "range_over_the_functionals": [1, 10]}}, "in_r²SCAN+rVV10": {"geometry": {"about": "A bond here is a distance within 0.4 Å of the sum of two covalent radii, or 0.3 Å with H.", "binding": "Its Si is bonded to 1 N of the surface; 2 of its H are each bonded to 1 Ti of the surface.", "bonds_to_the_surface": {"adsorbate Si (which had bonds to 3 H and 1 N) to surface N (which had bonds to 5 Ti)": {"ang": [1.76], "bond_index_ICOBI": [0.74]}, "adsorbate H (which had bonds to 1 Si) to surface Ti (which had 5 N among its neighbours)": {"ang": [1.95, 1.99], "bond_index_ICOBI": [0.21, 0.19]}}, "height_of_its_lowest_Si_over_the_outermost_N_and_Ti_ang": 1.83, "its_most_changed_bonds_free_and_adsorbed_ang": {"Si–H": [[1.485, 1.628], [1.495, 1.618], [1.484, 1.541]], "Si–N": [[1.715, 1.768]], "C–N": [[1.471, 1.496], [1.469, 1.488]]}, "largest_move_in_the_slab_but_for_H_ang": {"Ti": 0.12}, "shortest_distance_to_its_periodic_images_ang": 4.98}, "parts_of_the_energy_eV": {"straining_the_slab": 0.35, "straining_the_adsorbate": 2.41, "between_its_periodic_images_without_the_slab": -0.01, "joining_the_two_in_those_shapes": -4.44}, "rVV10's_term_within_the_whole_eV": -0.71, "bader_charges_e": {"net_on_the_adsorbate's_atoms": 0.08, "at_its_closest_bonds_before_and_after": {"adsorbate Si (which had bonds to 3 H and 1 N)": [2.9, 2.97], "surface N (which had bonds to 5 Ti)": [-1.78, -2.07], "adsorbate H (which had bonds to 1 Si)": [-0.7, -0.69], "surface Ti (which had 5 N among its neighbours)": [1.84, 1.85]}}, "dipole_of_the_free_adsorbate_debye": 1.41, "work_function_clean_and_covered_eV": [2.78, 2.66], "d_band_centre_of_the_clean_site_from_the_fermi_level_eV": {"Ti": 0.83}, "other_relaxed_structures": [{"binding": "2 of its H are each bonded to 1 Ti of the surface; its Si is bonded to 2 Ti of the surface.", "closest_bonds": ["adsorbate H (which had bonds to 1 Si) to surface Ti (which had 5 N among its neighbours), 1.96 Å", "adsorbate H (which had bonds to 1 Si) to surface Ti (which had 5 N among its neighbours), 1.98 Å"], "energy_from_the_same_zero_eV": -1.12}], "structure": {"about": "In Å, from the slab's nearest atom, with z along the outward normal.", "cell_ang": [[10.77, 0.0, 0.0], [0.0, 10.77, 0.0], [0.0, 0.0, 27.0]], "adsorbate": ["Si 0.03 -0.06 1.76", "H -1.56 -0.32 1.81", "H 0.28 -1.53 2.14", "H 1.64 0.17 1.78", "C 1.68 1.65 4.43", "C 1.04 2.18 3.14", "C 0.77 3.68 3.22", "N -0.16 1.41 2.73", "C -1.27 1.54 3.73", "C -2.54 2.14 3.16", "C -1.55 0.26 4.51", "H 1.02 1.75 5.29", "H 1.94 0.60 4.32", "H 2.59 2.21 4.65", "H 1.77 2.04 2.34", "H 0.17 3.96 4.09", "H 0.23 4.03 2.33", "H 1.72 4.22 3.30", "H -0.90 2.26 4.46", "H -3.01 1.46 2.45", "H -2.33 3.08 2.63", "H -3.25 2.36 3.96", "H -0.63 -0.16 4.91", "H -2.23 0.47 5.34", "H -2.03 -0.49 3.88"], "nearest_atoms_of_the_slab": ["N 0.00 0.00 0.00", "Ti 2.17 0.40 -0.09", "Ti -2.16 -0.42 -0.09", "Ti 0.42 -2.19 -0.12", "N 1.66 2.49 -0.03", "N -2.49 1.66 -0.04", "N -0.84 4.15 0.01", "N 2.49 -1.69 -0.02", "Ti 1.25 4.57 -0.15", "N -1.66 -2.51 -0.01", "Ti -2.92 3.71 -0.16", "Ti -0.43 2.18 -0.12", "Ti -4.58 1.24 -0.16", "N 4.15 0.82 0.02", "N -4.15 -0.84 0.02", "Ti 3.73 2.90 -0.16", "N 0.83 -4.17 0.01", "Ti -1.25 6.18 -0.16", "N -4.97 3.31 0.00", "N 3.32 4.96 0.00", "Ti 4.58 -1.26 -0.15", "Ti 0.00 -0.01 -2.13"]}}, "as_the_other_functionals_relaxed_it": {"rev-vdW-DF2": {"lattice_longer_by_percent": 0.1, "bond_from_its_Si_to_N_ang": 1.78}, "vdW-DF2": {"lattice_longer_by_percent": 2.5, "bond_from_its_Si_to_N_ang": 1.79}}, "orbital_levels_from_the_vacuum_eV": {"about": "An empty level within 1.2 eV of the vacuum is left out.", "r²SCAN+rVV10": {"free_adsorbate": {"highest_filled": -5.15}}}, "runs_below": "They are those on the slab with its adsorbate, and any that ran out of memory. The references' had like inputs, and are left out with their warnings. The first steps were stopped after six on purpose, which the DFT code can call a failure.", "run_times": ["relaxations with a learned potential, and not DFT (129 atoms): 43 s on one shared H100.", "search for poses with the learned potential PET-MAD-S 1.6.0 and D3 (129 atoms): 1,873 s on 16 vCPUs (AMD EPYC).", "r²SCAN+rVV10 first steps from several poses in the DFT code, 3 runs (129 atoms): 637 to 1,271 s each on 8 vCPUs (AMD EPYC).", "r²SCAN+rVV10 relaxation, 2 runs (129 atoms): 282 to 624 s each on 8 vCPUs (AMD EPYC, Intel Xeon).", "r²SCAN+rVV10 single point, 2 runs (129 atoms): 304 to 767 s each on 16 vCPUs (AMD EPYC).", "run in the DFT code that needed more memory: 362 s on 8 vCPUs (AMD EPYC).", "rev-vdW-DF2 relaxation (129 atoms): 421 s on 8 vCPUs (AMD EPYC).", "rev-vdW-DF2 single point (129 atoms): 99 s on 16 vCPUs (AMD EPYC).", "vdW-DF2 relaxation (129 atoms): 646 s on 8 vCPUs (AMD EPYC).", "vdW-DF2 single point (129 atoms): 138 s on 16 vCPUs (AMD EPYC)."]}